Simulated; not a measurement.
{"formula": "LaOBr", "space_group": "P4/nmm", "property": "relaxed structure and ground state", "method": {"name": "MS2", "program": "VASP 6.6.1", "in_general": "The crystal is relaxed with density functional theory in VASP, a plane-wave PAW code, using MS2, a meta-GGA functional, with spin. DFT starts from a learned potential's guess (PET-MAD or PET-OMat) where that lies near the starting structure, and from the starting structure too where the guess goes far. A few collinear magnetic orders are tried wherever a moment survives, and the relaxation keeps the starting symmetry unless such an order lowers it. All this is at 0 K, for perfectly ordered crystals, without zero-point energy, spin–orbit coupling, a Hubbard U or long-range dispersion forces. VASP gives the energies, forces and stresses, and our own optimiser moves the atoms and the cell, with the stress corrected for the finite cutoff. In our tests, runs on one structure settled in states up to 0.17 eV per atom apart, and volumes were up to 8% too small."}, "structure": {"origin_choice": 2, "cell": {"a": 4.118, "c": 7.617}, "sites": [["La", "2c", 0.25, 0.25, 0.1566], ["O", "2a", 0.75, 0.25, 0], ["Br", "2c", 0.25, 0.25, 0.643]], "relaxed_in": "MS2", "starting_structure": "a measured one from the Crystallography Open Database", "before_relaxation": {"space_group": "P4/nmm", "origin_choice": 2, "cell": {"a": 4.159, "c": 7.392}, "sites": [["La", "2c", 0.25, 0.25, 0.1622], ["O", "2a", 0.75, 0.25, 0], ["Br", "2c", 0.25, 0.25, 0.6349]]}}, "values": {"volume_Å3_per_atom": 21.52, "density_g_per_cm3": 6.04, "formation_energy_eV_per_atom": -3.109, "band_gap_eV": 4.24, "least_direct_gap_eV": 4.24, "magnetic_order": "none"}, "measured": ["Measured at an unlisted temperature: a = 4.159 Å and c = 7.392 Å (Haeuseler and Jung, Materials Research Bulletin 21, 1291, 1986; COD 1530049). The relaxed volume is 1.0% larger. In the measured cell, the relaxed fractional coordinates put every atom within 0.06 Å of its measured place."], "notes_on_the_results": {"notes": ["Relaxed LaOBr: space group P4/nmm, 6 atoms in the primitive cell, 21.52 Å³ per atom, 6.04 g/cm³", "Neighbours: La has 4 O at 2.38 Å and 5 Br (4 at 3.29 and 1 at 3.70 Å) [1 more Br at 3.91 Å]. O has 4 La at 2.38 Å. Br has 5 La (4 at 3.29 and 1 at 3.70 Å). The shortest La–La distance is 3.76 Å.", "The strongest bonds, judged by their lengths, form a three-dimensional network, which would be layers without the La–Br bonds of 3.70 Å or more.", "Formation energy: −3.109 eV per atom, from double hcp La (space group P6_3/mmc), O₂ molecules and solid Br₂ (space group Cmce).", "Magnetism: no moments survive from a start with parallel spins.", "Band gap (MS2): 4.24 eV, direct, at Γ."]}, "run_times": {"this_calculation": ["VASP, MS2 single point, 2 runs (6 atoms): 1.8 min (150 k-points) and 1.9 min (75 k-points, spin-polarised, light settings) on 4 vCPUs (AMD EPYC).", "The learned potential PET-OMat, finite-difference Hessian to precondition DFT's relaxation (6 atoms): 9 s on 4 vCPUs (Intel Xeon).", "VASP, MS2 relaxation (6 atoms, 75 k-points, 3 steps): 1.9 min on 4 vCPUs (AMD EPYC).", "VASP, MS2 single point with band energies (6 atoms, 64 k-points, bands at 70 k-points): 2.9 min on 4 vCPUs (AMD EPYC).", "Together these used 34 vCPU-minutes."]}}